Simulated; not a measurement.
{"formula": "CsSrBiBr6", "space_group": "P312", "property": "refractive index and optical absorption", "method": {"name": "r²SCAN+rVV10 by independent particles, moved to HSE06's gap, without excitons, local fields, phonons or spin–orbit coupling", "program": "dft", "known_error": "In our tests on 54 crystals with direct gaps over 1.2 eV, it missed the refractive index measured below the gap by 3% on average, while Abbe numbers were about a quarter too high, and absorption near the edge was often only half the measured."}, "notes": ["If p, d or f levels of Bi form a band edge, spin–orbit coupling mixes them, which can shrink the spread between polarisations.", "The onsets share the error of HSE06's gap. In our tests on 56 compounds of Tl, Pb or Bi, HSE06 without spin–orbit coupling missed the measured gap by 0.5 eV on average, and was usually too wide.", "Coordinates of k are in the reciprocal axes of the conventional cell.", "The remaining notes are on the crystal's structure and ground state.", "Without spin–orbit coupling, the gap in r²SCAN+rVV10 of a compound of Pb, Bi or Po can be far wider than the real one, as it is in PbTe and Bi₂Te₃.", "With spin–orbit coupling a gap in r²SCAN+rVV10 is usually too narrow, so it needn't be nearer the real one than the gap without."], "caution": "Some of these results are doubtful; see the notes after them.", "values": {"refractive_index_at_long_wavelengths": 1.85, "electronic_permittivity": 3.41, "refractive_index_at_589_nm": 1.91, "birefringence_at_long_wavelengths": 0.002, "birefringence_at_589_nm": 0.003, "abbe_number": 18, "onset_of_direct_absorption_at_1_per_μm_eV": 4.37, "onset_above_band_gap_eV": 0.02, "onset_of_direct_absorption_at_10_per_μm_eV": 4.54, "direct_absorption_at_589_nm_per_μm": 0, "efficiency_of_an_ideal_solar_cell_0.5_μm_thick_by_direct_absorption_percent": 0.0}, "structure": {"cell": {"a": 7.73, "c": 7.378}, "sites": [["Cs", "1a", 0, 0, 0], ["Sr", "1d", "1/3", "2/3", 0.5], ["Bi", "1f", "2/3", "1/3", 0.5], ["Br", "6l", 0.3896, 0.0161, 0.7309]], "relaxed_in": "r²SCAN+rVV10", "starting_structure": "a calculated one from the Alexandria database"}, "ground_state": {"method": "r²SCAN+rVV10", "program": "dft", "energy_above_hull_meV_per_atom": 56, "magnetic_order": "none"}, "notes_on_the_results": {"notes": ["Every transition is moved up by 0.49 eV, which makes the least direct gap 4.37 eV, as in HSE06. The band gap in HSE06 is 4.35 eV, and without phonons nothing is absorbed between the two.", "The transition across r²SCAN+rVV10's least direct gap, at a point near k = (0.33, 0.33, 0.25), is allowed: its Kane energy 2|p|²/m is 1.54 eV, as a mean over polarisations (2.3 across c and 0.00 along c).", "Some polarisation reaches 1 per μm at 4.37 eV, and at 4.56 eV all of them do, a spread of 0.19 eV. By axis, it is first reached at 4.37 eV across c and 4.56 eV along c.", "Up to 11 eV, the mean ε₂, smoothed by 0.1 eV, has peaks of 6.2 at 4.9 eV, 6.3 at 5.9 eV, 3.4 at 7.7 eV and 3.3 at 9.8 eV.", "Spin–orbit coupling, which is left out, narrows the least direct gap by 1.10 eV, and may move the onsets by as much."]}, "run_times": {"this_property": ["HSE06 single point with band energies (9 atoms, 3×3×3 k-mesh, bands at 5 k-points): 22 s on 16 vCPUs (AMD EPYC).", "r²SCAN+rVV10 single point with independent-particle optics (9 atoms, 4×4×4 k-mesh, 107 bands, k·p interpolation between the k-points): 52 s on 4 vCPUs (AMD EPYC).", "r²SCAN+rVV10 single point with independent-particle optics (9 atoms, 4×4×4 k-mesh, 1 k-point for the optics, 34 empty bands): 34 s on 4 vCPUs (AMD EPYC).", "Together these used 12 vCPU-minutes."]}}